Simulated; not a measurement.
{"material": "amorphous Ga₀.₈Zn₀.₂O₁.₄ on InP", "family": "amorphous insulators on silicon, germanium and other cubic channels", "design": {"channel": "InP", "host": "Ga", "guest": "Zn", "share": 0.2, "nitrogen": 0}, "what": "one periodic stack of amorphous Ga₀.₈Zn₀.₂O₁.₄ and InP(001), with two interfaces", "formula": "Ga60In48Zn15O117P40", "method": "A stack is periodic, with two abrupt interfaces on InP(001), and has no native oxide, interlayer, hydrogen or fixed charge. Both of the channel's faces end in In. The insulator has just enough extra anions to take the electrons of the faces' cut bonds. The insulator was melted and quenched between the faces by the learned potential PET-MAD, with every mass set to 25 u, under restraints that keep the channel whole, its back bonds free of anions, the anions apart and the film unpolarised. Then r²SCAN relaxed it for up to about eight steps at one k-point, with the channel's inner planes held, and lined up the two sides by the potentials at their atoms. The insulator's edges are medians over 6 cells of the glass alone, which PET-MAD quenched and r²SCAN relaxed. They are from PBE0 with 1/ε∞ of exact exchange, in one snapshot of PET-MAD's zero-point and 300 K vibrations. The channel's edges are HSE06's at r²SCAN's lattice, with the valence edge raised as spin–orbit coupling raises r²SCAN's. The code is our DFT code, but for the channel's lattice and spin–orbit shift and the glass's ε∞, which are VASP's.", "check_against_measurements": {"summary": "This method failed its check, against internal photoemission from one group on 12 channels and photoemission from seven groups on silicon. Between channels, a change in the insulator's conduction edge over the channel's valence edge was 0.68 eV off (root mean square), where 0.5 was allowed and predicting no change gives 0.70. A change of insulator was 0.69 eV off for electrons, against 0.64, and 0.87 for holes, against 0.92. Without silica, both were about twice as far off as predicting no change. Against internal photoemission, the conduction edges of insulators other than silica lay 0.5 eV too low on silicon, on average, and 0.5 eV too high on germanium. Barriers for holes were 0.7 eV too high on average, and Al₂O₃'s and HfO₂'s on silicon 0.9 to 2.3 eV too high. Nine of the alloy channels weren't compared, SiGe among them. The channel's gap, which the barrier for electrons subtracts, is unchecked, as are the density, the permittivity and the bonds.", "properties": {}}, "caveats": ["The potential feels no long-range field, and it sets where the ions near the interface end up, and so the interface's dipole. Melting eight pairs again in r²SCAN moved their mean barriers by up to 0.7 eV, and the standard errors leave that out.", "A stack has a gap if r²SCAN gives it over 0.3 eV at its one k-point. The others are averaged in, and the mean is unsound if they are the majority.", "By our own rule, a cell is partly crystallised if its cations' strongest Bragg peak is over half a perfect crystal's. Glassy ones have 0.15 to 0.4 of it, and some lie between.", "The hybrid's gaps of these glasses can miss those of real films by about 2 eV either way. Silica's is 9.9 eV against a measured 8.9 (Afanas'ev and Stesmans, 2000)."], "this_stack": {"electron_barrier_ev": 0.335, "hole_barrier_ev": 2.976, "r2scan_gap_at_one_k_point_ev": 1.262}, "mean_of_all_stacks": {"electron_barrier_ev": 0.401, "hole_barrier_ev": 2.91, "percent_with_a_gap": 100.0}, "partly_crystallised": false, "strongest_bragg_peak_of_the_cations": 0.142, "mean_atom_of_the_channel_faces": {"bonds_to_insulator_anions": 2.625, "bonds_to_insulator_cations": 0.25, "bonds_along_the_face": 0.0, "share_with_under_four_bonds": 0.0}, "largest_force_left_ev_angstrom": 0.158, "quench_ps": 15.0, "structure_from_learned_potential": {"lattice_angstrom": [[11.81, 0.0, 0.0], [0.0, 11.81, 0.0], [0.0, 0.0, 34.876]], "sites_fractional": [["In", 0.9908, 0.9791, 0.4271], ["In", 0.2945, 0.2796, 0.4328], ["In", 0.9894, 0.4951, 0.4258], ["In", 0.2508, 0.6857, 0.4294], ["In", 0.5477, 0.0051, 0.4249], ["In", 0.7674, 0.2556, 0.4178], ["In", 0.5353, 0.5085, 0.4307], ["In", 0.7602, 0.7588, 0.4095], ["P", 0.1308, 0.3679, 0.3854], ["P", 0.3864, 0.1271, 0.3855], ["P", 0.1412, 0.8602, 0.3894], ["P", 0.3915, 0.6099, 0.3812], ["P", 0.632, 0.3794, 0.3804], ["P", 0.8853, 0.1138, 0.3807], ["P", 0.6254, 0.8783, 0.3728], ["P", 0.8844, 0.6167, 0.3771], ["In", 0.0069, 0.2515, 0.3398], ["In", 0.2546, 0.0011, 0.3437], ["In", 0.0117, 0.7556, 0.3404], ["In", 0.2495, 0.4952, 0.3402], ["In", 0.4991, 0.2502, 0.3399], ["In", 0.7556, 0.0056, 0.3359], ["In", 0.493, 0.7464, 0.3374], ["In", 0.7511, 0.5004, 0.3369], ["P", 0.125, 0.125, 0.2963], ["P", 0.375, 0.375, 0.2963], ["P", 0.125, 0.625, 0.2963], ["P", 0.375, 0.875, 0.2963], ["P", 0.625, 0.125, 0.2963], ["P", 0.875, 0.375, 0.2963], ["P", 0.625, 0.625, 0.2963], ["P", 0.875, 0.875, 0.2963], ["In", 0.0, 0.0, 0.254], ["In", 0.25, 0.25, 0.254], ["In", 0.0, 0.5, 0.254], ["In", 0.25, 0.75, 0.254], ["In", 0.5, 0.0, 0.254], ["In", 0.75, 0.25, 0.254], ["In", 0.5, 0.5, 0.254], ["In", 0.75, 0.75, 0.254], ["P", 0.125, 0.375, 0.2116], ["P", 0.375, 0.125, 0.2116], ["P", 0.125, 0.875, 0.2116], ["P", 0.375, 0.625, 0.2116], ["P", 0.625, 0.375, 0.2116], ["P", 0.875, 0.125, 0.2116], ["P", 0.625, 0.875, 0.2116], ["P", 0.875, 0.625, 0.2116], ["In", 0.0, 0.25, 0.1693], ["In", 0.25, 0.0, 0.1693], ["In", 0.0, 0.75, 0.1693], ["In", 0.25, 0.5, 0.1693], ["In", 0.5, 0.25, 0.1693], ["In", 0.75, 0.0, 0.1693], ["In", 0.5, 0.75, 0.1693], ["In", 0.75, 0.5, 0.1693], ["P", 0.125, 0.125, 0.127], ["P", 0.375, 0.375, 0.127], ["P", 0.125, 0.625, 0.127], ["P", 0.375, 0.875, 0.127], ["P", 0.625, 0.125, 0.127], ["P", 0.875, 0.375, 0.127], ["P", 0.625, 0.625, 0.127], ["P", 0.875, 0.875, 0.127], ["In", 0.9974, 0.0057, 0.0833], ["In", 0.2485, 0.2514, 0.0821], ["In", 0.9971, 0.503, 0.0818], ["In", 0.244, 0.7558, 0.0848], ["In", 0.5028, 0.9999, 0.0862], ["In", 0.748, 0.2513, 0.0833], ["In", 0.4983, 0.499, 0.085], ["In", 0.7532, 0.7495, 0.0838], ["P", 0.1231, 0.3801, 0.037], ["P", 0.3889, 0.128, 0.0429], ["P", 0.1332, 0.8898, 0.0406], ["P", 0.3705, 0.6277, 0.0451], ["P", 0.6198, 0.3764, 0.042], ["P", 0.8679, 0.1246, 0.04], ["P", 0.6264, 0.8787, 0.0437], ["P", 0.8736, 0.6312, 0.0377], ["In", 0.9803, 0.263, 0.998], ["In", 0.3012, 0.9759, 0.0011], ["In", 0.9933, 0.7782, 0.9996], ["In", 0.2444, 0.5235, 0.9982], ["In", 0.4847, 0.271, 0.9963], ["In", 0.7258, 0.0114, 0.9955], ["In", 0.5107, 0.7376, 0.0057], ["In", 0.7344, 0.5074, 0.9981], ["O", 0.9341, 0.5893, 0.8247], ["O", 0.0424, 0.9286, 0.9307], ["Zn", 0.5823, 0.7269, 0.8575], ["Ga", 0.1098, 0.067, 0.9364], ["O", 0.009, 0.1102, 0.7717], ["O", 0.6973, 0.9765, 0.5392], ["O", 0.725, 0.0417, 0.6678], ["O", 0.4417, 0.1482, 0.7965], ["Ga", 0.3619, 0.0331, 0.4956], ["Ga", 0.8187, 0.3218, 0.6423], ["Ga", 0.7566, 0.3137, 0.9429], ["O", 0.0141, 0.1858, 0.9445], ["O", 0.7289, 0.4757, 0.7964], ["Ga", 0.3014, 0.1339, 0.8222], ["Ga", 0.7078, 0.5545, 0.5977], ["O", 0.6236, 0.8658, 0.6087], ["Ga", 0.7791, 0.6047, 0.831], ["Zn", 0.8586, 0.0481, 0.6363], ["Ga", 0.7286, 0.8272, 0.7854], ["Ga", 0.0434, 0.2368, 0.8015], ["Ga", 0.2345, 0.5788, 0.5776], ["Ga", 0.6478, 0.7543, 0.648], ["O", 0.6145, 0.2345, 0.5235], ["O", 0.0917, 0.0982, 0.4597], ["O", 0.0034, 0.8796, 0.8409], ["O", 0.4843, 0.0415, 0.6571], ["O", 0.8555, 0.3715, 0.9796], ["Ga", 0.068, 0.3303, 0.6684], ["Ga", 0.2066, 0.7704, 0.6387], ["Ga", 0.1597, 0.4693, 0.7796], ["O", 0.0497, 0.3905, 0.8774], ["O", 0.2691, 0.0779, 0.6747], ["Ga", 0.4052, 0.375, 0.5833], ["Ga", 0.9919, 0.2194, 0.5894], ["Ga", 0.6803, 0.8223, 0.5598], ["Ga", 0.8764, 0.8632, 0.7018], ["O", 0.9981, 0.1654, 0.8459], ["O", 0.402, 0.1855, 0.474], ["O", 0.5648, 0.7627, 0.5276], ["Ga", 0.0552, 0.9556, 0.597], ["O", 0.4351, 0.9354, 0.4634], ["O", 0.3479, 0.819, 0.6513], ["Zn", 0.4338, 0.4469, 0.7249], ["O", 0.9887, 0.5225, 0.5512], ["O", 0.6685, 0.4427, 0.9455], ["Ga", 0.2625, 0.4892, 0.6508], ["Ga", 0.6913, 0.1654, 0.7046], ["O", 0.0569, 0.1, 0.6174], ["O", 0.6772, 0.5713, 0.871], ["Ga", 0.4918, 0.6857, 0.7695], ["Zn", 0.8438, 0.5276, 0.5239], ["Ga", 0.3197, 0.1711, 0.9165], ["O", 0.4188, 0.2633, 0.6288], ["O", 0.5034, 0.6398, 0.819], ["Ga", 0.4931, 0.8702, 0.9293], ["Ga", 0.3242, 0.1084, 0.5683], ["Ga", 0.4968, 0.1905, 0.7496], ["O", 0.2929, 0.481, 0.7533], ["Ga", 0.6059, 0.9134, 0.7243], ["Zn", 0.0349, 0.2501, 0.4547], ["O", 0.5672, 0.3703, 0.5876], ["O", 0.4382, 0.4383, 0.5327], ["O", 0.7956, 0.9523, 0.8085], ["O", 0.2196, 0.5277, 0.5282], ["O", 0.1827, 0.4912, 0.8318], ["O", 0.038, 0.3662, 0.772], ["Zn", 0.934, 0.7462, 0.4852], ["Ga", 0.0466, 0.8058, 0.885], ["O", 0.1241, 0.6829, 0.9747], ["Ga", 0.3473, 0.5075, 0.4955], ["Zn", 0.5406, 0.4948, 0.8451], ["Ga", 0.2756, 0.9463, 0.8773], ["O", 0.1095, 0.605, 0.7575], ["O", 0.2435, 0.0967, 0.9625], ["O", 0.0795, 0.7323, 0.5115], ["Ga", 0.3329, 0.2257, 0.6725], ["O", 0.4111, 0.2745, 0.7155], ["Ga", 0.517, 0.2043, 0.844], ["O", 0.7888, 0.7878, 0.5128], ["Ga", 0.0428, 0.5357, 0.8568], ["O", 0.9045, 0.9145, 0.6032], ["O", 0.379, 0.1807, 0.8654], ["O", 0.1719, 0.3206, 0.4786], ["O", 0.0445, 0.2027, 0.5397], ["O", 0.2811, 0.5649, 0.9398], ["O", 0.1158, 0.8971, 0.6418], ["Zn", 0.7792, 0.1513, 0.8661], ["Ga", 0.0202, 0.6304, 0.6835], ["Ga", 0.2477, 0.6191, 0.7283], ["Ga", 0.1948, 0.3552, 0.8606], ["O", 0.135, 0.5714, 0.4536], ["Ga", 0.3687, 0.4394, 0.9272], ["O", 0.7326, 0.7703, 0.839], ["O", 0.9117, 0.0214, 0.489], ["Ga", 0.6024, 0.5766, 0.9224], ["O", 0.5558, 0.3425, 0.8256], ["Ga", 0.5857, 0.1104, 0.9264], ["O", 0.9105, 0.3041, 0.6844], ["Ga", 0.9631, 0.135, 0.7202], ["O", 0.7012, 0.5075, 0.5457], ["Ga", 0.1893, 0.6809, 0.927], ["O", 0.6724, 0.8973, 0.4599], ["Ga", 0.5947, 0.3973, 0.5318], ["O", 0.1742, 0.6753, 0.6797], ["O", 0.4509, 0.0604, 0.5412], ["O", 0.618, 0.124, 0.5988], ["Zn", 0.8276, 0.09, 0.7847], ["O", 0.7712, 0.7043, 0.5838], ["O", 0.4822, 0.4942, 0.8986], ["O", 0.8563, 0.8931, 0.979], ["O", 0.7811, 0.68, 0.7767], ["O", 0.0874, 0.1864, 0.6941], ["Zn", 0.4234, 0.796, 0.499], ["Ga", 0.6124, 0.0038, 0.6334], ["O", 0.5798, 0.0686, 0.7287], ["O", 0.2326, 0.0986, 0.521], ["Ga", 0.6857, 0.3261, 0.7948], ["O", 0.8267, 0.4597, 0.6156], ["O", 0.56, 0.5658, 0.7395], ["Ga", 0.1151, 0.0508, 0.6662], ["O", 0.9618, 0.0002, 0.6881], ["O", 0.7953, 0.7966, 0.6614], ["O", 0.626, 0.2809, 0.747], ["Zn", 0.0675, 0.0223, 0.83], ["O", 0.614, 0.1321, 0.8755], ["Zn", 0.9461, 0.6437, 0.7633], ["O", 0.6093, 0.9684, 0.947], ["O", 0.8153, 0.2809, 0.8971], ["Ga", 0.3551, 0.9736, 0.6448], ["O", 0.5413, 0.7348, 0.9095], ["O", 0.4036, 0.8501, 0.9738], ["Zn", 0.4248, 0.7156, 0.6869], ["O", 0.2277, 0.3409, 0.6633], ["Ga", 0.0794, 0.5749, 0.5059], ["O", 0.8484, 0.1977, 0.6089], ["O", 0.5744, 0.8261, 0.769], ["O", 0.8912, 0.7926, 0.8984], ["O", 0.6761, 0.2765, 0.6632], ["O", 0.8449, 0.5361, 0.7242], ["Zn", 0.9399, 0.4106, 0.7282], ["O", 0.9063, 0.3388, 0.4452], ["O", 0.2009, 0.2555, 0.8176], ["O", 0.5613, 0.8109, 0.6873], ["O", 0.2781, 0.002, 0.6], ["O", 0.0269, 0.348, 0.6156], ["Ga", 0.8756, 0.7662, 0.6172], ["O", 0.3647, 0.7193, 0.7405], ["O", 0.9675, 0.7449, 0.7155], ["O", 0.0775, 0.9416, 0.5462], ["O", 0.616, 0.6109, 0.6344], ["O", 0.2736, 0.3292, 0.9054], ["O", 0.4175, 0.9606, 0.8956], ["O", 0.2991, 0.8831, 0.5165], ["Zn", 0.9738, 0.2559, 0.8947], ["O", 0.3599, 0.5541, 0.6857], ["O", 0.8178, 0.1553, 0.7341], ["Ga", 0.7829, 0.9436, 0.4947], ["Ga", 0.574, 0.255, 0.6237], ["O", 0.6833, 0.1793, 0.9625], ["O", 0.2092, 0.7352, 0.5843], ["O", 0.6394, 0.1521, 0.4447], ["O", 0.8943, 0.8333, 0.4411], ["O", 0.4577, 0.1907, 0.942], ["O", 0.0768, 0.6476, 0.891], ["Ga", 0.6019, 0.0979, 0.5477], ["O", 0.3508, 0.5068, 0.6045], ["O", 0.617, 0.6339, 0.9741], ["O", 0.3769, 0.4308, 0.4503], ["Ga", 0.8421, 0.8836, 0.8543], ["O", 0.3752, 0.3985, 0.978], ["Ga", 0.9878, 0.5046, 0.6043], ["O", 0.2935, 0.2669, 0.5654], ["Ga", 0.0535, 0.0609, 0.5109], ["Ga", 0.6518, 0.7534, 0.4844], ["Ga", 0.7133, 0.555, 0.75], ["O", 0.1991, 0.0832, 0.8925], ["O", 0.6495, 0.6512, 0.446], ["Ga", 0.1954, 0.2544, 0.524], ["O", 0.2082, 0.8138, 0.895], ["Ga", 0.8837, 0.9216, 0.929], ["O", 0.7688, 0.2122, 0.8145], ["O", 0.9292, 0.5745, 0.4806], ["Ga", 0.5477, 0.2439, 0.4746], ["O", 0.3693, 0.655, 0.4767], ["O", 0.2374, 0.993, 0.826], ["Ga", 0.1788, 0.8207, 0.5383], ["O", 0.144, 0.5322, 0.617], ["O", 0.7614, 0.8953, 0.7351], ["O", 0.0556, 0.4779, 0.6899], ["O", 0.8236, 0.0057, 0.8895], ["O", 0.5996, 0.3951, 0.4755], ["O", 0.9676, 0.6493, 0.6321]]}, "structure_after_r2scan": {"lattice_angstrom": [[11.81, 0.0, 0.0], [0.0, 11.81, 0.0], [0.0, 0.0, 34.876]], "sites_fractional": [["In", 0.9971, 0.9704, 0.4218], ["In", 0.287, 0.2787, 0.433], ["In", 0.9849, 0.4905, 0.4268], ["In", 0.247, 0.678, 0.4301], ["In", 0.5349, 0.9999, 0.4234], ["In", 0.7625, 0.248, 0.4185], ["In", 0.5305, 0.4984, 0.4299], ["In", 0.7516, 0.7664, 0.4128], ["P", 0.1276, 0.3689, 0.3853], ["P", 0.3801, 0.1271, 0.3855], ["P", 0.1452, 0.8523, 0.388], ["P", 0.3897, 0.6079, 0.3817], ["P", 0.632, 0.3742, 0.3801], ["P", 0.8852, 0.1116, 0.3805], ["P", 0.6218, 0.8791, 0.3718], ["P", 0.8796, 0.623, 0.3809], ["In", 0.006, 0.2513, 0.3395], ["In", 0.2542, 0.001, 0.3423], ["In", 0.0077, 0.752, 0.34], ["In", 0.2485, 0.4947, 0.3401], ["In", 0.4973, 0.2481, 0.3396], ["In", 0.7545, 0.0049, 0.3355], ["In", 0.491, 0.7434, 0.3372], ["In", 0.7519, 0.5021, 0.3379], ["P", 0.125, 0.125, 0.2963], ["P", 0.375, 0.375, 0.2963], ["P", 0.125, 0.625, 0.2963], ["P", 0.375, 0.875, 0.2963], ["P", 0.625, 0.125, 0.2963], ["P", 0.875, 0.375, 0.2963], ["P", 0.625, 0.625, 0.2963], ["P", 0.875, 0.875, 0.2963], ["In", 0.0, 0.0, 0.254], ["In", 0.25, 0.25, 0.254], ["In", 0.0, 0.5, 0.254], ["In", 0.25, 0.75, 0.254], ["In", 0.5, 0.0, 0.254], ["In", 0.75, 0.25, 0.254], ["In", 0.5, 0.5, 0.254], ["In", 0.75, 0.75, 0.254], ["P", 0.125, 0.375, 0.2116], ["P", 0.375, 0.125, 0.2116], ["P", 0.125, 0.875, 0.2116], ["P", 0.375, 0.625, 0.2116], ["P", 0.625, 0.375, 0.2116], ["P", 0.875, 0.125, 0.2116], ["P", 0.625, 0.875, 0.2116], ["P", 0.875, 0.625, 0.2116], ["In", 0.0, 0.25, 0.1693], ["In", 0.25, 0.0, 0.1693], ["In", 0.0, 0.75, 0.1693], ["In", 0.25, 0.5, 0.1693], ["In", 0.5, 0.25, 0.1693], ["In", 0.75, 0.0, 0.1693], ["In", 0.5, 0.75, 0.1693], ["In", 0.75, 0.5, 0.1693], ["P", 0.125, 0.125, 0.127], ["P", 0.375, 0.375, 0.127], ["P", 0.125, 0.625, 0.127], ["P", 0.375, 0.875, 0.127], ["P", 0.625, 0.125, 0.127], ["P", 0.875, 0.375, 0.127], ["P", 0.625, 0.625, 0.127], ["P", 0.875, 0.875, 0.127], ["In", 0.9932, 0.0086, 0.0841], ["In", 0.2459, 0.2534, 0.0824], ["In", 0.9925, 0.5071, 0.0819], ["In", 0.242, 0.7571, 0.0853], ["In", 0.4964, 0.0052, 0.0869], ["In", 0.7456, 0.253, 0.0839], ["In", 0.4954, 0.5013, 0.0855], ["In", 0.7518, 0.7504, 0.084], ["P", 0.1144, 0.3776, 0.038], ["P", 0.3876, 0.1353, 0.0423], ["P", 0.1286, 0.8924, 0.0424], ["P", 0.3615, 0.6236, 0.0452], ["P", 0.6182, 0.3801, 0.0431], ["P", 0.8587, 0.1212, 0.0399], ["P", 0.6162, 0.8766, 0.0462], ["P", 0.8726, 0.6374, 0.0368], ["In", 0.9672, 0.2651, 0.9996], ["In", 0.2918, 0.9826, 0.0041], ["In", 0.9894, 0.7928, 0.998], ["In", 0.2315, 0.5206, 0.9991], ["In", 0.4872, 0.2774, 0.9957], ["In", 0.7096, 0.007, 0.998], ["In", 0.5012, 0.7376, 0.0078], ["In", 0.73, 0.5118, 0.999], ["O", 0.9125, 0.5842, 0.828], ["O", 0.021, 0.9192, 0.9482], ["Zn", 0.5609, 0.7274, 0.8619], ["Ga", 0.0868, 0.0573, 0.9417], ["O", 0.9652, 0.1197, 0.768], ["O", 0.673, 0.9549, 0.5376], ["O", 0.7047, 0.0144, 0.6635], ["O", 0.4229, 0.1367, 0.7982], ["Ga", 0.3537, 0.03, 0.4959], ["Ga", 0.8014, 0.3121, 0.6442], ["Ga", 0.7412, 0.3132, 0.9446], ["O", 0.9955, 0.1805, 0.9469], ["O", 0.6969, 0.4788, 0.8033], ["Ga", 0.2814, 0.1122, 0.8222], ["Ga", 0.6993, 0.5433, 0.5987], ["O", 0.6061, 0.8444, 0.6075], ["Ga", 0.7569, 0.6067, 0.835], ["Zn", 0.8438, 0.0343, 0.6338], ["Ga", 0.7071, 0.8276, 0.7877], ["Ga", 0.0199, 0.2242, 0.8018], ["Ga", 0.2239, 0.5746, 0.5791], ["Ga", 0.6342, 0.7412, 0.6488], ["O", 0.6077, 0.2226, 0.523], ["O", 0.0627, 0.0834, 0.4632], ["O", 0.9785, 0.8723, 0.8401], ["O", 0.4639, 0.0284, 0.6526], ["O", 0.8459, 0.3736, 0.9785], ["Ga", 0.0561, 0.3254, 0.6706], ["Ga", 0.1875, 0.7587, 0.6411], ["Ga", 0.1451, 0.4596, 0.781], ["O", 0.0296, 0.3687, 0.8778], ["O", 0.2492, 0.0681, 0.6745], ["Ga", 0.3934, 0.3669, 0.5815], ["Ga", 0.9807, 0.2138, 0.5918], ["Ga", 0.6677, 0.8051, 0.559], ["Ga", 0.856, 0.8577, 0.7027], ["O", 0.9591, 0.1577, 0.8452], ["O", 0.3954, 0.1807, 0.4737], ["O", 0.5534, 0.7405, 0.5276], ["Ga", 0.0546, 0.9505, 0.5984], ["O", 0.4291, 0.9318, 0.4646], ["O", 0.3299, 0.8091, 0.6523], ["Zn", 0.4308, 0.4261, 0.7348], ["O", 0.9818, 0.5198, 0.5542], ["O", 0.6493, 0.4382, 0.9485], ["Ga", 0.261, 0.4771, 0.6509], ["Ga", 0.6675, 0.1323, 0.6964], ["O", 0.0419, 0.093, 0.6196], ["O", 0.6556, 0.5759, 0.8756], ["Ga", 0.47, 0.6838, 0.7726], ["Zn", 0.838, 0.5249, 0.5263], ["Ga", 0.311, 0.1518, 0.9185], ["O", 0.4033, 0.2533, 0.6288], ["O", 0.4809, 0.6415, 0.8225], ["Ga", 0.4683, 0.8754, 0.9333], ["Ga", 0.3087, 0.1003, 0.5679], ["Ga", 0.4756, 0.1834, 0.7508], ["O", 0.2804, 0.4708, 0.7557], ["Ga", 0.5851, 0.9035, 0.7249], ["Zn", 0.022, 0.2396, 0.4552], ["O", 0.5542, 0.3557, 0.5867], ["O", 0.4318, 0.4333, 0.5325], ["O", 0.768, 0.9561, 0.8105], ["O", 0.2123, 0.5218, 0.5298], ["O", 0.1633, 0.4732, 0.8337], ["O", 0.021, 0.36, 0.775], ["Zn", 0.9276, 0.7409, 0.4866], ["Ga", 0.0176, 0.7714, 0.8776], ["O", 0.1091, 0.6762, 0.9766], ["Ga", 0.3408, 0.5051, 0.4962], ["Zn", 0.5139, 0.498, 0.8496], ["Ga", 0.2416, 0.9297, 0.8802], ["O", 0.0932, 0.5942, 0.7591], ["O", 0.2294, 0.0915, 0.9606], ["O", 0.0727, 0.7278, 0.5124], ["Ga", 0.3158, 0.2141, 0.672], ["O", 0.3848, 0.2564, 0.7163], ["Ga", 0.4926, 0.1919, 0.8466], ["O", 0.7782, 0.7722, 0.5131], ["Ga", 0.0191, 0.511, 0.857], ["O", 0.9009, 0.9039, 0.6038], ["O", 0.3526, 0.1584, 0.8666], ["O", 0.1597, 0.3091, 0.4781], ["O", 0.0341, 0.1964, 0.5424], ["O", 0.2494, 0.546, 0.9389], ["O", 0.1022, 0.8901, 0.6449], ["Zn", 0.7556, 0.1451, 0.8647], ["Ga", 0.0049, 0.6253, 0.6864], ["Ga", 0.2343, 0.6079, 0.7294], ["Ga", 0.1763, 0.3354, 0.862], ["O", 0.1299, 0.5664, 0.455], ["Ga", 0.3477, 0.4275, 0.9284], ["O", 0.7103, 0.772, 0.8418], ["O", 0.8685, 0.0422, 0.5045], ["Ga", 0.583, 0.5726, 0.9262], ["O", 0.5238, 0.3394, 0.8362], ["Ga", 0.5744, 0.1121, 0.9287], ["O", 0.8924, 0.2945, 0.6872], ["Ga", 0.9267, 0.1453, 0.7169], ["O", 0.6956, 0.4932, 0.5472], ["Ga", 0.1593, 0.6646, 0.9277], ["O", 0.6622, 0.8772, 0.4593], ["Ga", 0.5875, 0.3862, 0.5315], ["O", 0.1552, 0.6743, 0.6844], ["O", 0.4389, 0.0549, 0.5427], ["O", 0.6094, 0.11, 0.5976], ["Zn", 0.7989, 0.0923, 0.7834], ["O", 0.7628, 0.6917, 0.5845], ["O", 0.4602, 0.4968, 0.9026], ["O", 0.8226, 0.8794, 0.9797], ["O", 0.7617, 0.6799, 0.7803], ["O", 0.0681, 0.1815, 0.6955], ["Zn", 0.4164, 0.7933, 0.5004], ["Ga", 0.5893, 0.9843, 0.6287], ["O", 0.555, 0.0624, 0.7268], ["O", 0.2247, 0.0927, 0.5205], ["Ga", 0.6432, 0.3323, 0.8009], ["O", 0.8154, 0.4503, 0.6188], ["O", 0.5415, 0.567, 0.7433], ["Ga", 0.0926, 0.0438, 0.6695], ["O", 0.9367, 0.9979, 0.6887], ["O", 0.7812, 0.7867, 0.6616], ["O", 0.5614, 0.315, 0.7555], ["Zn", 0.0468, 0.0191, 0.8452], ["O", 0.5922, 0.1164, 0.8768], ["Zn", 0.9272, 0.6357, 0.7658], ["O", 0.5881, 0.9702, 0.9492], ["O", 0.7909, 0.2705, 0.8983], ["Ga", 0.3297, 0.9628, 0.6441], ["O", 0.5116, 0.7411, 0.9124], ["O", 0.3895, 0.8518, 0.979], ["Zn", 0.4076, 0.7079, 0.6889], ["O", 0.2145, 0.3338, 0.6644], ["Ga", 0.0738, 0.5707, 0.5071], ["O", 0.837, 0.1903, 0.6115], ["O", 0.5532, 0.824, 0.7705], ["O", 0.8745, 0.7869, 0.8993], ["O", 0.6566, 0.2585, 0.6625], ["O", 0.8244, 0.5248, 0.7315], ["Zn", 0.924, 0.4038, 0.7313], ["O", 0.8998, 0.335, 0.4448], ["O", 0.1757, 0.2316, 0.8197], ["O", 0.5462, 0.7999, 0.6877], ["O", 0.2535, 0.9938, 0.5989], ["O", 0.0157, 0.3428, 0.6182], ["Ga", 0.8653, 0.7584, 0.6178], ["O", 0.3453, 0.714, 0.7426], ["O", 0.9432, 0.7366, 0.7179], ["O", 0.0659, 0.9373, 0.5468], ["O", 0.6056, 0.5973, 0.6352], ["O", 0.2587, 0.3126, 0.906], ["O", 0.371, 0.9656, 0.9053], ["O", 0.292, 0.8783, 0.518], ["Zn", 0.949, 0.2396, 0.8969], ["O", 0.3434, 0.5483, 0.6879], ["O", 0.7764, 0.1507, 0.7312], ["Ga", 0.7737, 0.9301, 0.4935], ["Ga", 0.5567, 0.239, 0.6218], ["O", 0.6645, 0.1835, 0.966], ["O", 0.1941, 0.7304, 0.5858], ["O", 0.6324, 0.143, 0.4436], ["O", 0.886, 0.8531, 0.4486], ["O", 0.4459, 0.1929, 0.942], ["O", 0.0483, 0.6224, 0.8918], ["Ga", 0.5927, 0.0849, 0.5462], ["O", 0.3423, 0.4979, 0.6043], ["O", 0.608, 0.6356, 0.9751], ["O", 0.3682, 0.4293, 0.4508], ["Ga", 0.8204, 0.8859, 0.8557], ["O", 0.3658, 0.3972, 0.9795], ["Ga", 0.9802, 0.499, 0.6071], ["O", 0.2804, 0.261, 0.5652], ["Ga", 0.0181, 0.055, 0.5139], ["Ga", 0.6415, 0.7347, 0.4849], ["Ga", 0.6921, 0.553, 0.7554], ["O", 0.1441, 0.0539, 0.8922], ["O", 0.6428, 0.6391, 0.4449], ["Ga", 0.1818, 0.2443, 0.5238], ["O", 0.1705, 0.7963, 0.8947], ["Ga", 0.8684, 0.9117, 0.9317], ["O", 0.7205, 0.2057, 0.8135], ["O", 0.9241, 0.5693, 0.4827], ["Ga", 0.5426, 0.234, 0.4741], ["O", 0.3599, 0.6525, 0.4782], ["O", 0.2171, 0.9735, 0.8283], ["Ga", 0.1697, 0.8187, 0.5391], ["O", 0.1378, 0.5298, 0.6203], ["O", 0.7402, 0.8903, 0.7361], ["O", 0.0317, 0.4705, 0.6919], ["O", 0.8148, 0.0031, 0.8924], ["O", 0.5925, 0.3853, 0.4756], ["O", 0.9564, 0.642, 0.6344]]}, "definitions": "The barrier for holes is the channel's valence edge less the insulator's, and that for electrons is the insulator's conduction edge less the channel's. By our own rule, the glass's valence edge passes over one filled level for every 20 anions, which in oxides usually puts it 0.2 to 0.7 eV under the highest, and with nitrogen can put it further. Its conduction edge passes over up to as many empty levels that are spread over fewer than ten atoms.", "run_times": ["r²SCAN and HSE06 on the channel's crystal in our DFT code (8 atoms): 28 s on 16 vCPUs (AMD EPYC).", "melt, quench and vibrations of the glass with PET-MAD, 6 runs (132 atoms): 1,485 to 2,927 s each on 4 vCPUs (AMD EPYC, Intel Xeon).", "r²SCAN relaxation of the glass in our DFT code, 6 runs (132 atoms): 307 to 552 s each on 16 vCPUs (Intel Xeon).", "levels of the glass in our DFT code, once with HSE06 and twice with dielectric-dependent PBE0, 6 runs (132 atoms): 483 to 1,425 s each on 16 vCPUs (AMD EPYC, Intel Xeon).", "melt and quench of the insulator on the channel with PET-MAD, 10 runs (280 atoms): 836 to 1,885 s each on 16 vCPUs (AMD EPYC, Intel Xeon).", "r²SCAN relaxation of the stack in our DFT code, 10 runs (280 atoms): 402 to 756 s each on 16 vCPUs (Intel Xeon)."]}